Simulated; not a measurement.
{"formula": "Ba2CuH5", "space_group": "I4mm", "property": "relaxed structure and formation energy", "method": {"name": "r²SCAN", "program": "dft", "known_error": "On compounds other than oxides and halides in our tests, it missed measured formation enthalpies by 0.06 eV per atom and volumes by 1.6% on average. Its competing phases and elements may have used any of our builds. Put on one zero, their energies agreed within 0.13 meV per atom in nine of ten, but about one magnetic run in fifty ended in another state."}, "notes": ["A learned potential took the relaxation's first steps, and DFT finished it. No distortion of lower symmetry was looked for, except any that an order of spins or orbitals brings, so the crystal may be unstable against one.", "The hull is built from a list of measured and predicted phases of these elements, in the same method. Most of those were relaxed by a learned potential and then loosely by DFT, which in a few left the potential's cell as it was.", "In our tests the cohesive energies of 22 transition metals missed by 0.4 eV per atom on average, and a compound carries its elements' errors in proportion.", "The formation energy leaves out zero-point energy, which matters with so much hydrogen.", "A label such as H1 counts that element's sites, in the structure's order.", "The formation energy is relative to bcc Ba, fcc Cu and H₂ molecules.", "Our list of phases has no other structure of this formula, so none was compared."], "caution": "Some of these results are doubtful; see the notes after them.", "structure": {"cell": {"a": 5.716, "c": 7.614}, "sites": [["Ba", "4b", 0, 0.5, 0], ["Cu", "2a", 0, 0, 0.2253], ["H", "2a", 0, 0, 0.0099], ["H", "8c", 0.2117, 0.2117, 0.2642]], "relaxed_in": "r²SCAN", "before_relaxation": {"source": "a calculated one from the Alexandria database", "space_group": "I4mm", "cell": {"a": 5.742, "c": 7.692}, "sites": [["Ba", "4b", 0, 0.5, 0], ["Cu", "2a", 0, 0, 0.2269], ["H", "2a", 0, 0, 0.011], ["H", "8c", 0.2124, 0.2124, 0.2653]]}}, "values": {"formation_energy_eV_per_atom": -0.442, "energy_above_hull_meV_per_atom": 63, "cohesive_energy_eV_per_atom": 2.9, "band_gap_eV": 0.0, "states_at_fermi_level_per_eV_per_atom": 0.03, "unenhanced_sommerfeld_coefficient_mJ_per_K2_per_mol_of_atoms": 0.07, "density_g_per_cm3": 4.58, "volume_Å3_per_atom": 15.55, "magnetic_order": "none", "dimensions_of_bonding": 3, "is_polar": true, "nearest_neighbours_Å": {"Cu–H": 1.64, "Ba–H": 2.72}, "neighbours": {"Ba": "10 H (4 at 2.72, 2 at 2.86 and 4 at 2.87 Å)", "Cu": "5 H (1 at 1.64 and 4 at 1.74 Å) [CuH₅ square pyramid]", "H1": "1 Cu at 1.64 Å and 4 Ba at 2.86 Å", "H2": "1 Cu at 1.74 Å and 4 Ba (2 at 2.72 and 2 at 2.87 Å)"}, "shortest_distances_of_other_pairs_Å": {"Ba–Cu": 3.33, "Ba–Ba": 3.81}, "lowest_mixture_of_other_formulas": [{"formula": "BaCuH3", "space_group": "Cmc2_1", "share_of_atoms": 0.625, "formation_energy_eV_per_atom": -0.427, "structure_is_by_analogy": true}, {"formula": "BaH2", "space_group": "Pnma", "share_of_atoms": 0.375, "formation_energy_eV_per_atom": -0.637, "structure_is_from": "the Materials Project"}], "energy_above_that_mixture_meV_per_atom": 63}, "notes_on_the_results": {"notes": ["The states at the Fermi level are averaged over about 0.1 eV. Its bands overlap so little that this average may be what gives it most of them, so they and the Sommerfeld coefficient are only rough.", "Through its 10 H, Ba shares faces with 6 Ba and 2 Cu, edges with 2 Cu, and corners with 10 Ba. Through its 5 H, Cu shares faces with 4 Ba, and edges with 4 Ba.", "No moments survive from a start with parallel spins.", "It has no gap, as the valence and conduction bands overlap, by at least 0.04 eV.", "Its bands, in r²SCAN, touch or overlap only slightly, and that functional can close a real gap."]}, "run_times": {"relaxation_and_ground_state": ["The learned potential PET-MAD, first guess at the structure, which DFT may not use (8 atoms): 12 s on 4 vCPUs (Intel Xeon).", "r²SCAN single point, 5 runs (8 atoms): from 8 s (75 k-points, spin-polarised) to 19 s (9×9×9 k-mesh) on 4 vCPUs (Intel Xeon), summing to 64 s.", "r²SCAN relaxation (8 atoms, 7×7×7 k-mesh, 6 steps): 24 s on 4 vCPUs (Intel Xeon).", "r²SCAN single point with band energies, 2 runs (8 atoms, 192 k-points): 15 s (bands at 37 k-points) and 19 s (bands at 108 k-points) on 4 vCPUs (Intel Xeon).", "r²SCAN single point with band energies (8 atoms, 192 k-points, bands at 573 k-points): 16 s on 16 vCPUs (Intel Xeon).", "Together these used 13 vCPU-minutes."]}}